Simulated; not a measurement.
{"material": "amorphous Sc₀.₇Sn₀.₃O₁.₆₅ on Si", "family": "amorphous insulators on silicon, germanium and other cubic channels", "design": {"channel": "Si", "host": "Sc", "guest": "Sn", "share": 0.3, "nitrogen": 0}, "what": "one cell of amorphous Sc₀.₇Sn₀.₃O₁.₆₅", "formula": "Sc28Sn12O66", "method": "Quenched from the melt with the learned potential PET-MAD, which also gave the vibrations, and relaxed with its cell in r²SCAN (our DFT code). The gap with vibrations is from one snapshot, so its difference from the gap at rest is noisy. A gap is at Γ. It passes over one filled level for every 20 anions, and up to as many empty ones that are spread over fewer than ten atoms. Our DFT code is version 0.2.0, and VASP is version 6.6.1, in our patched build r10. PET-MAD gives forces in two ways, as the gradient of its energy and by a quicker direct prediction, which needn't agree with it. This cell was quenched with the gradient, and the glasses in the method's own check against measurements with the direct forces. The optical permittivity is from r²SCAN in VASP.", "check_against_measurements": {"summary": "This method failed its check, against internal photoemission from one group on 12 channels and photoemission from seven groups on silicon. Between channels, a change in the insulator's conduction edge over the channel's valence edge was 0.68 eV off (root mean square), where 0.5 was allowed and predicting no change gives 0.70. A change of insulator was 0.69 eV off for electrons, against 0.64, and 0.87 for holes, against 0.92. Without silica, both were about twice as far off as predicting no change. Against internal photoemission, the conduction edges of insulators other than silica lay 0.5 eV too low on silicon, on average, and 0.5 eV too high on germanium. Barriers for holes were 0.7 eV too high on average, and Al₂O₃'s and HfO₂'s on silicon 0.9 to 2.3 eV too high. Nine of the alloy channels weren't compared, SiGe among them. The channel's gap, which the barrier for electrons subtracts, is unchecked, as are the density, the permittivity and the bonds.", "properties": {}}, "caveats": ["By our own rule, a cell is partly crystallised if its cations' strongest Bragg peak is over half a perfect crystal's. Glassy ones have 0.15 to 0.4 of it, and some lie between.", "The hybrid's gaps of these glasses can miss those of real films by about 2 eV either way. Silica's is 9.9 eV against a measured 8.9 (Afanas'ev and Stesmans, 2000)."], "quench_ps": 13.8, "partly_crystallised": false, "density_g_cm3": 4.559, "optical_permittivity_zz": 4.005, "gap_ev": {"r2scan": 3.343, "hse06": 4.376, "dielectric_dependent_pbe0": 5.122, "dielectric_dependent_pbe0_with_vibrations": 4.987}, "cations": {"Sc": {"anions_around": 6.143, "median_bond_angstrom": 2.126}, "Sn": {"anions_around": 5.583, "median_bond_angstrom": 2.04}}, "largest_force_left_ev_angstrom": 0.053, "structure_from_learned_potential": {"lattice_angstrom": [[11.101, 0.0, 0.0], [0.0, 11.101, 0.0], [0.0, 0.0, 11.101]], "sites_fractional": [["O", 0.4376, 0.2302, 0.5734], ["Sn", 0.5414, 0.2932, 0.7004], ["O", 0.6534, 0.9441, 0.3645], ["O", 0.776, 0.7095, 0.2883], ["Sc", 0.217, 0.719, 0.5256], ["Sc", 0.0386, 0.1871, 0.4423], ["Sc", 0.5159, 0.5398, 0.1987], ["Sc", 0.1613, 0.2433, 0.118], ["Sc", 0.9124, 0.6832, 0.6979], ["Sc", 0.8944, 0.1714, 0.6758], ["O", 0.5651, 0.149, 0.1079], ["O", 0.0149, 0.7781, 0.8304], ["O", 0.1991, 0.5641, 0.8882], ["O", 0.5547, 0.8977, 0.5849], ["O", 0.6211, 0.5397, 0.3734], ["O", 0.5331, 0.7079, 0.8243], ["O", 0.2536, 0.1105, 0.7247], ["Sc", 0.7988, 0.4144, 0.8749], ["O", 0.6328, 0.4075, 0.5763], ["O", 0.9203, 0.0598, 0.3872], ["O", 0.5647, 0.6605, 0.5755], ["O", 0.6237, 0.6483, 0.0996], ["O", 0.1561, 0.4248, 0.163], ["Sc", 0.2634, 0.2486, 0.6002], ["O", 0.5745, 0.372, 0.1544], ["O", 0.6402, 0.2402, 0.3556], ["O", 0.8297, 0.2442, 0.4993], ["O", 0.2698, 0.7856, 0.0168], ["O", 0.7777, 0.0836, 0.2166], ["O", 0.4726, 0.2182, 0.8607], ["O", 0.3174, 0.3269, 0.0154], ["O", 0.3394, 0.6124, 0.4466], ["Sc", 0.6278, 0.7921, 0.9604], ["Sn", 0.8011, 0.6286, 0.1218], ["Sn", 0.7408, 0.3953, 0.4303], ["Sn", 0.2679, 0.0606, 0.3059], ["O", 0.9836, 0.8534, 0.3262], ["O", 0.2849, 0.884, 0.2993], ["O", 0.2858, 0.6818, 0.6934], ["Sn", 0.1885, 0.7401, 0.8566], ["O", 0.2969, 0.2268, 0.2451], ["Sc", 0.2716, 0.506, 0.0431], ["Sn", 0.2813, 0.1994, 0.88], ["O", 0.2275, 0.425, 0.5339], ["O", 0.964, 0.6031, 0.2036], ["O", 0.1011, 0.608, 0.4156], ["O", 0.7459, 0.2429, 0.9756], ["Sc", 0.6094, 0.9873, 0.1759], ["Sc", 0.2449, 0.4833, 0.339], ["O", 0.4469, 0.5214, 0.0191], ["Sn", 0.7407, 0.0986, 0.4115], ["Sc", 0.6567, 0.7318, 0.4214], ["Sc", 0.1905, 0.9768, 0.6304], ["O", 0.7876, 0.0162, 0.5726], ["O", 0.3074, 0.0741, 0.0096], ["Sc", 0.4621, 0.9108, 0.4229], ["Sn", 0.0408, 0.4504, 0.5276], ["O", 0.0459, 0.2826, 0.5976], ["Sc", 0.9372, 0.1767, 0.9497], ["O", 0.1127, 0.2068, 0.9463], ["O", 0.0826, 0.8289, 0.5818], ["Sc", 0.3632, 0.7739, 0.1843], ["Sn", 0.9377, 0.6777, 0.3687], ["O", 0.963, 0.9933, 0.0422], ["O", 0.9075, 0.2964, 0.8067], ["O", 0.5322, 0.9494, 0.8336], ["Sc", 0.3745, 0.9296, 0.9489], ["Sc", 0.2498, 0.5018, 0.7153], ["O", 0.0216, 0.0572, 0.5999], ["O", 0.7667, 0.8335, 0.7732], ["Sc", 0.4771, 0.2483, 0.2652], ["O", 0.4409, 0.4736, 0.6758], ["O", 0.2821, 0.8845, 0.7927], ["Sc", 0.8861, 0.8938, 0.9094], ["Sc", 0.7384, 0.2613, 0.1548], ["Sn", 0.6706, 0.9671, 0.7016], ["Sc", 0.5018, 0.3615, 0.9859], ["Sc", 0.9731, 0.4167, 0.198], ["Sc", 0.6267, 0.1118, 0.9292], ["O", 0.8511, 0.751, 0.5233], ["O", 0.4532, 0.0601, 0.3161], ["O", 0.4909, 0.8684, 0.0831], ["O", 0.325, 0.8719, 0.5465], ["Sc", 0.608, 0.5743, 0.7335], ["O", 0.4203, 0.4102, 0.3489], ["O", 0.6967, 0.963, 0.0095], ["Sc", 0.4352, 0.8044, 0.6957], ["O", 0.212, 0.109, 0.473], ["O", 0.8766, 0.5157, 0.4734], ["O", 0.7921, 0.5674, 0.7636], ["O", 0.8061, 0.3909, 0.2652], ["Sc", 0.9427, 0.9174, 0.5105], ["O", 0.6659, 0.152, 0.7337], ["O", 0.1017, 0.0977, 0.2424], ["O", 0.5056, 0.7665, 0.3234], ["O", 0.0589, 0.569, 0.6637], ["Sn", 0.9487, 0.9989, 0.2164], ["O", 0.3294, 0.5952, 0.2039], ["O", 0.0571, 0.3581, 0.3644], ["Sn", 0.4797, 0.5106, 0.4975], ["O", 0.8106, 0.7553, 0.0003], ["O", 0.8783, 0.0554, 0.8218], ["O", 0.6153, 0.4081, 0.8328], ["O", 0.9576, 0.2539, 0.1215], ["O", 0.2641, 0.3362, 0.7639], ["O", 0.8425, 0.4732, 0.0393]]}, "structure_after_r2scan": {"lattice_angstrom": [[11.036, 0.151, 0.028], [0.151, 11.287, 0.04], [0.028, 0.04, 10.936]], "sites_fractional": [["O", 0.4348, 0.2407, 0.5626], ["Sn", 0.5379, 0.2907, 0.697], ["O", 0.6543, 0.9549, 0.3603], ["O", 0.7702, 0.7069, 0.2954], ["Sc", 0.2249, 0.73, 0.511], ["Sc", 0.0339, 0.1935, 0.4403], ["Sc", 0.5151, 0.5342, 0.1946], ["Sc", 0.1629, 0.2482, 0.1179], ["Sc", 0.9024, 0.6811, 0.7097], ["Sc", 0.8851, 0.1679, 0.6767], ["O", 0.5689, 0.1528, 0.1008], ["O", 0.0156, 0.7801, 0.8314], ["O", 0.2013, 0.5719, 0.8893], ["O", 0.569, 0.8805, 0.5793], ["O", 0.6168, 0.5384, 0.3775], ["O", 0.5286, 0.7104, 0.83], ["O", 0.2637, 0.1121, 0.7224], ["Sc", 0.7988, 0.4117, 0.8761], ["O", 0.6316, 0.4042, 0.5781], ["O", 0.928, 0.0569, 0.3893], ["O", 0.5519, 0.6525, 0.5849], ["O", 0.619, 0.6494, 0.1007], ["O", 0.1564, 0.4289, 0.1617], ["Sc", 0.2583, 0.2508, 0.5979], ["O", 0.575, 0.3675, 0.159], ["O", 0.6427, 0.2403, 0.3556], ["O", 0.8343, 0.2417, 0.496], ["O", 0.2746, 0.7901, 0.0128], ["O", 0.7851, 0.087, 0.2143], ["O", 0.4753, 0.2134, 0.857], ["O", 0.3181, 0.3237, 0.0162], ["O", 0.3403, 0.6101, 0.4406], ["Sc", 0.6279, 0.7939, 0.9618], ["Sn", 0.7974, 0.6291, 0.126], ["Sn", 0.7413, 0.3957, 0.432], ["Sn", 0.2675, 0.0623, 0.3025], ["O", 0.9816, 0.8502, 0.3246], ["O", 0.2856, 0.8876, 0.2975], ["O", 0.2823, 0.681, 0.6854], ["Sn", 0.1919, 0.7446, 0.8528], ["O", 0.2928, 0.2297, 0.2514], ["Sc", 0.2754, 0.5047, 0.0411], ["Sn", 0.2838, 0.2, 0.8793], ["O", 0.2249, 0.4279, 0.5323], ["O", 0.9622, 0.6045, 0.2055], ["O", 0.0996, 0.6105, 0.4206], ["O", 0.7489, 0.2475, 0.9776], ["Sc", 0.6085, 0.9938, 0.1731], ["Sc", 0.2423, 0.4868, 0.3372], ["O", 0.4524, 0.5089, 0.015], ["Sn", 0.7455, 0.0989, 0.4085], ["Sc", 0.6488, 0.7227, 0.4322], ["Sc", 0.1956, 0.9807, 0.6308], ["O", 0.7886, 0.0149, 0.571], ["O", 0.3104, 0.0743, 0.0103], ["Sc", 0.4699, 0.9184, 0.4213], ["Sn", 0.0376, 0.4515, 0.5301], ["O", 0.0485, 0.2825, 0.5956], ["Sc", 0.939, 0.1753, 0.9533], ["O", 0.1139, 0.2047, 0.9457], ["O", 0.0945, 0.8362, 0.5768], ["Sc", 0.367, 0.7759, 0.1829], ["Sn", 0.9354, 0.6794, 0.3717], ["O", 0.9687, 0.994, 0.0397], ["O", 0.9066, 0.2905, 0.805], ["O", 0.5419, 0.9517, 0.8333], ["Sc", 0.3775, 0.9327, 0.9439], ["Sc", 0.2412, 0.5028, 0.7158], ["O", 0.0185, 0.0552, 0.6145], ["O", 0.7711, 0.8305, 0.7735], ["Sc", 0.475, 0.25, 0.2708], ["O", 0.4358, 0.4677, 0.6806], ["O", 0.2847, 0.884, 0.7872], ["Sc", 0.8819, 0.8939, 0.9158], ["Sc", 0.7394, 0.2628, 0.1585], ["Sn", 0.6726, 0.9633, 0.6989], ["Sc", 0.5052, 0.3467, 0.9885], ["Sc", 0.9717, 0.4216, 0.1935], ["Sc", 0.6471, 0.1102, 0.9215], ["O", 0.8585, 0.7513, 0.5313], ["O", 0.4522, 0.0628, 0.309], ["O", 0.4924, 0.8727, 0.0833], ["O", 0.3343, 0.875, 0.5433], ["Sc", 0.5968, 0.5662, 0.7464], ["O", 0.4177, 0.4107, 0.3469], ["O", 0.7027, 0.9595, 0.013], ["Sc", 0.4393, 0.793, 0.6867], ["O", 0.208, 0.1081, 0.4725], ["O", 0.8716, 0.5152, 0.4763], ["O", 0.7805, 0.5662, 0.7707], ["O", 0.8038, 0.3942, 0.2644], ["Sc", 0.9471, 0.9169, 0.5158], ["O", 0.6638, 0.1522, 0.7189], ["O", 0.1027, 0.0982, 0.2348], ["O", 0.5066, 0.7713, 0.3297], ["O", 0.0476, 0.5602, 0.6742], ["Sn", 0.955, 0.9967, 0.2166], ["O", 0.331, 0.5977, 0.1979], ["O", 0.0527, 0.3611, 0.3632], ["Sn", 0.475, 0.5041, 0.5002], ["O", 0.8108, 0.7533, 0.0025], ["O", 0.8457, 0.0579, 0.833], ["O", 0.6151, 0.3997, 0.8335], ["O", 0.9591, 0.2598, 0.1194], ["O", 0.2561, 0.3369, 0.7635], ["O", 0.8429, 0.4778, 0.0393]]}, "run_times": ["r²SCAN and HSE06 on the channel's crystal in our DFT code (8 atoms): 26 s on 16 vCPUs (Intel Xeon).", "melt and quench of the insulator on the channel with PET-MAD, 10 runs (218 atoms): 755 to 2,742 s each on 16 vCPUs (AMD EPYC, Intel Xeon).", "r²SCAN relaxation of the stack in our DFT code, 10 runs (218 atoms): 132 to 396 s each on 16 vCPUs (AMD EPYC, Intel Xeon).", "melt, quench and vibrations of the glass with PET-MAD, on its energy's gradient, 6 runs (106 atoms): 4,299 to 4,426 s each on 4 vCPUs (AMD EPYC).", "r²SCAN relaxation of the glass in our DFT code, 6 runs (106 atoms): 90 to 235 s each on 16 vCPUs (AMD EPYC).", "levels of the glass in our DFT code, once with HSE06 and twice with dielectric-dependent PBE0, 6 runs (106 atoms): 251 to 629 s each on 16 vCPUs (AMD EPYC, Intel Xeon)."]}